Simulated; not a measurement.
{"material": "amorphous SiO₂/largely crystalline HfO₂ with an oxide layer of 50% Ge and 50% Li, at 3.6×10¹⁴ cations/cm²", "family": "thinner and thicker dipole layers between amorphous silica and largely crystalline hafnia", "design": {"dopant": "Li", "codopant": "Ge", "share": 50, "cations": 4}, "added_cations_1e14_per_cm2": {"Ge": 1.81, "Li": 1.81}, "method": "Learned potentials made this structure. NEP89 quenched the two films, and PET-MAD relaxed them, and then, with every mass set to 25 u, melted the middle of the stack at 5000 K, held it at 3200 K for 4.5 ps, cooled it to 1400 K in 9 ps and then to 100 K, and relaxed it. r²SCAN at 500 eV (PAW, Γ point, dipole correction) then relaxed it for up to 12 steps, towards 0.12 eV/Å. Atoms tagged 0 stayed where the potentials put them, and those tagged 2 moved as one body. The undoped stacks' and crystalline oxides' values were calculated beforehand in the DFT code, with the same PAW files. A threshold shift is the vacuum step of a blank, which is the same stack with a layer of HfO₂, less this stack's. The blank's layer has as many cations as this one. What HSE06 adds to the blank is taken from a blank with eight. No cell was tested for whether bonds still join the silica to the hafnia.", "check_against_measurements": "At this dose the method failed its check. With La, Al and Y, mean shifts from the blank were 0.165 V off, where predicting no shift gives 0.166, though the three came out in the measured order. From the stack with no layer, which wasn't the check's zero, they were 0.05 V off. The measured values were interpolated or scaled from other doses, and the other elements and quantities are unchecked at this one. No measured shift was compared for Ge. No measured shift was compared for Li.", "limits": "There is no silicon channel, gate metal or fixed charge, and the layer was put at the interface by hand. The potentials have no explicit long-range electrostatics. PET-MAD's energies favour large dipoles more than r²SCAN's do, so it probably exaggerates differences between layers. The slab's free faces can set its gap. The melt's height is fixed by an assumed volume for each oxide, which the added thickness mostly repeats.", "note": "This is one small glass. Its step scatters from glass to glass by 0.6 to 1.2 V, depending on the layer, so only the mean of many is a prediction. A state's shares are as the DFT code divides it among the atoms, and another division would give other shares.", "zero_of_the_shifts": "The blank only adds HfO₂ to HfO₂, which should shift nothing, yet its vacuum step lies 0.21 ± 0.05 V from that of the stack with no layer, for an unknown cause. So the zero of these shifts is unsure by about that much, and those from the blank were mostly more negative than the measured ones.", "threshold_shift_of_all_cells_V": {"mean": -0.476, "standard_error": 0.076, "cells": 126, "mean_from_the_stack_with_no_layer": -0.257}, "r2SCAN": {"vacuum_step_hafnia_less_silica_eV": -2.118, "slab_gap_eV": 4.008, "highest_filled_state_shares": {"O": 0.94, "Si": 0.02, "Hf": 0.03, "Li": 0.0, "Ge": 0.0}, "lowest_empty_state_shares": {"O": 0.39, "Si": 0.0, "Hf": 0.61, "Li": 0.0, "Ge": 0.0}, "threshold_shift_V": -0.253, "largest_force_left_eV_per_angstrom": 0.191, "dopants": {"Ge": {"effective_coordination_number": 4.06, "oxygen_bond_angstrom": 1.762, "share_of_its_oxygens_on_Si": 0.86, "share_of_its_oxygens_on_Hf": 0.0}, "Li": {"effective_coordination_number": 3.39, "oxygen_bond_angstrom": 1.993, "share_of_its_oxygens_on_Si": 0.43, "share_of_its_oxygens_on_Hf": 0.86}}, "Si_O_Si_bridges": 40, "oxygens_on_one_Si": 16, "O_O_bonds": 0}, "structure_from_the_learned_potentials": {"cell_angstrom": [10.5, 10.5, 28.0], "elements": "O O Si O Si Si Si O O O O Si O O O O O O O Si O Si O Si O Si Si O O Si O Si O O O O O Si O O Si O Si Si O O Si O O O O Si Si O O O Si O Si O O O O O O O O Si O Si Si O O O O O Hf O O Hf Hf Hf O O Hf O O O O O Hf O O Hf Hf Hf Hf O O O O O Hf O Hf O O O Hf O O O O O O O Hf Hf Hf Hf Hf O Hf Hf O O O O O O Hf O O Hf O O O Hf O O Hf O O O O O Li O Ge Ge O O Li", "tags": "101011100100100101101010100100100100001110111010000001001110011101100010112121111111211222211212121111211221211222221111112121111111211112211111111111111", "positions_angstrom": [[3.621, 1.394, 10.172], [4.858, 1.587, 7.771], [4.959, 6.882, 9.675], [4.294, 5.002, 6.85], [0.102, 2.925, 11.983], [2.386, 1.391, 11.231], [3.885, 5.091, 12.107], [9.667, 4.363, 6.254], [8.791, 8.791, 8.397], [1.635, 2.835, 11.407], [9.619, 6.216, 7.917], [8.195, 3.984, 6.875], [4.177, 6.071, 10.841], [8.882, 0.385, 5.303], [7.023, 5.058, 6.519], [9.628, 3.532, 10.825], [2.601, 3.229, 6.038], [1.29, 0.526, 10.388], [10.042, 1.402, 12.199], [2.325, 1.642, 6.139], [8.89, 7.544, 15.554], [7.65, 1.052, 6.148], [3.469, 3.904, 14.899], [9.894, 7.629, 8.654], [6.672, 6.966, 12.595], [5.708, 5.776, 7.106], [1.197, 8.036, 6.378], [9.556, 7.392, 12.873], [0.794, 8.129, 7.975], [0.125, 5.529, 6.824], [5.645, 8.132, 10.454], [8.999, 10.402, 8.403], [2.305, 1.253, 7.742], [2.637, 0.722, 12.684], [0.942, 1.291, 5.396], [7.701, 0.554, 7.7], [5.988, 5.991, 8.694], [3.509, 1.893, 8.649], [6.296, 9.47, 12.815], [8.046, 8.67, 11.103], [5.943, 0.385, 13.522], [0.524, 9.231, 5.525], [6.611, 8.321, 11.742], [4.675, 4.929, 14.881], [0.4, 6.142, 14.478], [8.339, 3.732, 8.472], [9.387, 6.645, 14.315], [3.242, 3.494, 8.658], [4.696, 9.592, 7.215], [5.389, 7.23, 6.445], [7.774, 2.646, 6.096], [4.857, 0.524, 6.513], [4.173, 8.086, 7.122], [7.724, 5.208, 10.845], [3.883, 7.493, 8.616], [3.593, 0.827, 5.53], [8.185, 3.803, 10.101], [6.444, 8.122, 16.703], [9.502, 8.157, 11.495], [1.544, 5.079, 7.484], [6.196, 0.616, 5.615], [4.989, 5.323, 13.328], [2.413, 8.415, 14.247], [10.095, 7.333, 10.234], [0.556, 6.672, 5.757], [9.208, 0.426, 9.904], [2.456, 5.349, 12.806], [10.387, 0.167, 5.883], [2.803, 8.039, 6.262], [2.924, 4.26, 7.253], [10.342, 0.32, 11.044], [10.269, 0.291, 7.493], [5.041, 2.727, 19.405], [8.423, 0.926, 19.955], [6.071, 4.486, 20.874], [1.199, 3.09, 16.049], [1.796, 6.233, 21.85], [5.091, 6.132, 19.32], [0.374, 4.215, 18.471], [1.339, 6.043, 18.242], [5.568, 6.388, 17.218], [2.78, 10.329, 14.452], [8.378, 5.438, 13.94], [8.412, 7.98, 19.831], [9.481, 0.984, 21.628], [8.857, 1.42, 16.121], [6.844, 3.663, 12.966], [6.069, 0.986, 20.881], [8.267, 2.734, 21.975], [3.126, 7.984, 21.812], [6.959, 6.239, 20.255], [6.976, 2.726, 10.397], [1.282, 0.294, 15.687], [1.796, 9.73, 21.854], [4.021, 8.016, 19.938], [6.959, 2.735, 20.256], [1.822, 2.843, 17.894], [8.265, 6.228, 21.971], [3.024, 4.504, 18.234], [9.925, 9.536, 17.593], [3.0, 1.121, 18.078], [1.557, 8.08, 17.635], [9.483, 4.484, 21.615], [9.878, 6.477, 17.913], [7.235, 2.533, 15.854], [3.122, 0.982, 21.801], [0.044, 2.726, 20.912], [8.552, 4.06, 16.125], [6.959, 9.736, 20.259], [8.405, 4.573, 19.942], [2.539, 6.414, 19.944], [8.264, 9.73, 21.981], [0.044, 6.232, 20.915], [0.043, 9.73, 20.924], [6.068, 7.986, 20.882], [0.756, 4.479, 22.688], [4.063, 4.396, 19.99], [3.981, 1.025, 19.937], [5.415, 9.932, 17.023], [8.931, 4.587, 17.914], [1.523, 4.476, 14.623], [5.848, 4.536, 15.956], [9.481, 7.984, 21.624], [8.574, 8.02, 17.481], [3.124, 4.486, 21.8], [4.38, 6.446, 15.503], [1.913, 5.84, 16.36], [2.637, 9.669, 19.939], [3.393, 9.634, 16.467], [7.021, 1.307, 14.26], [2.804, 7.624, 16.073], [5.036, 9.788, 19.135], [0.756, 0.984, 22.697], [8.96, 0.821, 17.962], [7.378, 6.114, 18.138], [4.334, 3.623, 11.549], [7.798, 2.748, 18.282], [1.795, 2.731, 21.848], [0.755, 7.979, 22.696], [7.428, 9.829, 18.193], [1.506, 10.155, 17.58], [4.824, 10.472, 14.655], [0.415, 1.312, 18.287], [2.59, 2.722, 20.028], [6.005, 1.242, 16.841], [0.184, 3.526, 13.461], [10.498, 1.796, 15.228], [10.46, 9.406, 11.784], [7.311, 5.34, 12.583], [5.874, 2.807, 11.755], [5.367, 1.253, 12.275], [4.059, 7.613, 17.796], [1.505, 7.048, 13.129]]}, "structure_after_r2SCAN": {"cell_angstrom": [10.5, 10.5, 28.0], "elements": "O O Si O Si Si Si O O O O Si O O O O O O O Si O Si O Si O Si Si O O Si O Si O O O O O Si O O Si O Si Si O O Si O O O O Si Si O O O Si O Si O O O O O O O O Si O Si Si O O O O O Hf O O Hf Hf Hf O O Hf O O O O O Hf O O Hf Hf Hf Hf O O O O O Hf O Hf O O O Hf O O O O O O O Hf Hf Hf Hf Hf O Hf Hf O O O O O O Hf O O Hf O O O Hf O O Hf O O O O O Li O Ge Ge O O Li", "tags": "101011100100100101101010100100100100001110111010000001001110011101100010112121111111211222211212121111211221211222221111112121111111211112211111111111111", "positions_angstrom": [[3.54, 1.225, 10.111], [4.858, 1.587, 7.771], [4.921, 6.813, 9.665], [4.294, 5.002, 6.85], [0.091, 2.82, 11.895], [2.33, 1.139, 11.187], [3.936, 4.858, 11.961], [9.667, 4.363, 6.254], [8.791, 8.791, 8.397], [1.602, 2.6, 11.3], [9.619, 6.216, 7.917], [8.195, 3.984, 6.875], [4.13, 5.892, 10.736], [8.882, 0.385, 5.303], [7.023, 5.058, 6.519], [9.629, 3.469, 10.765], [2.601, 3.229, 6.038], [1.201, 0.189, 10.496], [9.983, 1.338, 12.205], [2.325, 1.642, 6.139], [9.037, 7.337, 15.391], [7.65, 1.052, 6.148], [3.626, 3.537, 14.673], [9.894, 7.629, 8.654], [6.699, 6.83, 12.745], [5.708, 5.776, 7.106], [1.197, 8.036, 6.378], [9.876, 7.008, 12.738], [0.794, 8.129, 7.975], [0.125, 5.529, 6.824], [5.561, 7.993, 10.578], [8.999, 10.402, 8.403], [2.305, 1.253, 7.742], [2.663, 0.519, 12.65], [0.942, 1.291, 5.396], [7.701, 0.554, 7.7], [5.988, 5.991, 8.694], [3.509, 1.893, 8.649], [6.681, 9.387, 12.66], [8.071, 8.059, 10.934], [6.069, 0.171, 13.411], [0.524, 9.231, 5.525], [6.682, 8.076, 11.736], [4.817, 4.573, 14.702], [0.533, 5.86, 14.527], [8.339, 3.732, 8.472], [9.541, 6.358, 14.211], [3.242, 3.494, 8.658], [4.696, 9.592, 7.215], [5.389, 7.23, 6.445], [7.774, 2.646, 6.096], [4.857, 0.524, 6.513], [4.173, 8.086, 7.122], [7.629, 5.068, 10.859], [3.883, 7.493, 8.616], [3.593, 0.827, 5.53], [8.163, 3.711, 10.084], [6.567, 7.722, 16.569], [9.561, 7.917, 11.477], [1.544, 5.079, 7.484], [6.196, 0.616, 5.615], [5.096, 5.068, 13.156], [2.53, 8.078, 14.066], [10.336, 7.361, 10.188], [0.556, 6.672, 5.757], [9.148, 0.368, 9.929], [2.54, 5.083, 12.731], [10.387, 0.167, 5.883], [2.803, 8.039, 6.262], [2.924, 4.26, 7.253], [10.214, 0.179, 11.119], [10.269, 0.291, 7.493], [5.194, 2.313, 19.245], [8.565, 0.535, 19.79], [6.219, 4.072, 20.702], [1.372, 2.668, 15.856], [1.944, 5.818, 21.679], [5.234, 5.735, 19.175], [0.537, 3.815, 18.282], [1.496, 5.644, 18.078], [5.694, 6.001, 17.056], [2.91, 9.977, 14.323], [8.446, 5.23, 13.863], [8.564, 7.566, 19.667], [9.629, 0.569, 21.457], [8.97, 1.02, 15.995], [6.903, 3.425, 12.925], [6.218, 0.571, 20.709], [8.415, 2.319, 21.803], [3.274, 7.57, 21.64], [7.107, 5.824, 20.084], [7.027, 2.552, 10.337], [1.423, -0.108, 15.585], [1.944, 9.315, 21.682], [4.169, 7.596, 19.762], [7.108, 2.32, 20.084], [1.988, 2.431, 17.702], [8.413, 5.814, 21.799], [3.202, 4.066, 18.071], [10.091, 9.13, 17.497], [3.18, 0.714, 17.905], [1.686, 7.659, 17.456], [9.631, 4.07, 21.444], [10.028, 6.089, 17.721], [7.357, 2.2, 15.814], [3.27, 0.567, 21.63], [0.193, 2.311, 20.74], [8.725, 3.691, 15.981], [7.108, 9.321, 20.087], [8.554, 4.153, 19.778], [2.683, 5.988, 19.784], [8.413, 9.315, 21.81], [0.192, 5.817, 20.743], [0.192, 9.315, 20.752], [6.217, 7.571, 20.711], [0.904, 4.064, 22.517], [4.212, 3.978, 19.825], [4.132, 0.619, 19.765], [5.542, 9.541, 16.862], [9.096, 4.218, 17.761], [1.661, 4.159, 14.513], [5.989, 4.174, 15.779], [9.63, 7.57, 21.452], [8.719, 7.643, 17.329], [3.272, 4.071, 21.629], [4.512, 6.079, 15.339], [2.132, 5.397, 16.239], [2.756, 9.253, 19.754], [3.539, 9.204, 16.307], [7.089, 1.117, 14.179], [2.909, 7.228, 15.872], [5.176, 9.36, 18.98], [0.904, 0.57, 22.526], [9.142, 0.411, 17.812], [7.512, 5.703, 17.981], [4.411, 3.414, 11.389], [7.921, 2.362, 18.107], [1.943, 2.316, 21.677], [0.903, 7.564, 22.524], [7.579, 9.435, 18.037], [1.671, 9.734, 17.463], [4.967, 10.092, 14.486], [0.586, 0.912, 18.148], [2.741, 2.302, 19.864], [6.102, 0.846, 16.739], [0.229, 3.458, 13.341], [10.616, 1.352, 15.091], [10.091, 9.337, 11.969], [7.25, 5.156, 12.604], [5.935, 2.596, 11.7], [5.395, 1.048, 12.223], [4.157, 7.177, 17.639], [1.505, 6.731, 12.973]]}, "run_times": ["melt and quench of 2 cells with the learned potential PET-MAD, 64 runs (153 atoms): 1,897 to 5,195 s each on 4 vCPUs (AMD EPYC, Intel Xeon).", "r²SCAN relaxation, 127 runs (153 atoms): 91 to 842 s each on 16 vCPUs (AMD EPYC, Intel Xeon).", "HSE06 single point, 4 runs (153 atoms): 380 to 517 s each on 16 vCPUs (AMD EPYC)."]}